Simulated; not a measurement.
{"formula": "YCuSb2", "space_group": "P4/nmm", "property": "orbital make-up of the electronic states", "method": {"name": "r²SCAN, with Löwdin's projections of the states", "program": "our DFT code", "known_error": "In our tests on 61 crystals, our DFT code and VASP agreed within 0.05 eV on a centre and 1 point on a share nine times in ten, but another choice of orbitals often changes a share by 10 to 60% of itself, and typically moves a centre by 0.1 eV, or by 0.3 for an early metal's d and 0.7 for a metal's p."}, "notes": ["Our DFT code projects the states on free atoms' orbitals, made orthogonal by Löwdin's method, and our own script averages over energy, so counts and shares are approximate.", "A shell's centre is the mean energy of the middle 80% of its filled states, over all its element's atoms, and its marks are the means around their 10% and 90% points. Its count includes its share of the bonds, so a formally empty shell has one too.", "Energies are from the Fermi level, and states are counted down to −12 eV, or −17 for Y 4d, Sb 5s and Sb 5p. A shell may have gaps between its marks, so its centre is a mean and needn't be a level. Weight in a distant band can pull a mark far out, and the centre too.", "Densities of states are of both spins, and are converged to about 5%, except beside narrow peaks and in dips. Those at the Fermi level are averaged over about 0.1 eV, so beside a steep edge they take in its tail.", "The rest of the states lies in shells that aren't named, such as most elements' outer s, or in no orbital, as between the atoms. Most metals' empty p shells aren't projected on, so their neighbours' counts and shares take in part of that weight.", "The d shell of Y is wide enough to take in part of the neighbours' states, so its weight in the filled states and at the Fermi level can be too high.", "These states are calculated without spin–orbit coupling, which would split Sb 5p."], "values": {"filled_shells": {"Y 4d": {"electrons_per_atom": 2.2, "centre_eV": -2.82, "lower_mark_eV": null, "upper_mark_eV": -0.7}, "Cu 3d": {"electrons_per_atom": 9.8, "centre_eV": -3.22, "lower_mark_eV": -4.1, "upper_mark_eV": -2.1}, "Sb 5s": {"electrons_per_atom": 1.6, "centre_eV": -9.69, "lower_mark_eV": -11.5, "upper_mark_eV": -4.8}, "Sb 5p": {"electrons_per_atom": 3.7, "centre_eV": -3.23, "lower_mark_eV": -6.2, "upper_mark_eV": -0.9}}, "states_at_the_fermi_level_per_eV_per_atom": 0.3, "mean_states_per_eV_per_atom_in_ranges_from_the_fermi_level": {"−1.5 to 0 eV": 0.44, "−0.3 to 0 eV": 0.29, "0 to 0.3 eV": 0.2, "0 to 1.5 eV": 0.21}, "shares_at_the_fermi_level_percent": {"Sb 5p": 61, "Y 4d": 21, "Cu 3d": 8, "Sb 5s": 5, "the rest": 5}, "states_at_the_fermi_level_per_eV_per_atom_of_its_element": {"Y 4d": 0.25, "Cu 3d": 0.1, "Sb 5s": 0.029, "Sb 5p": 0.37}}, "structure": {"origin_choice": 2, "cell": {"a": 4.256, "c": 10.101}, "sites": [["Y", "2c", 0.25, 0.25, 0.2522], ["Cu", "2a", 0.75, 0.25, 0], ["Sb", "2b", 0.75, 0.25, 0.5], ["Sb", "2c", 0.25, 0.25, 0.8426]], "relaxed_in": "r²SCAN", "starting_structure": "a calculated one from the Materials Project"}, "ground_state": {"method": "r²SCAN", "program": "our DFT code", "energy_above_hull_meV_per_atom": 0, "magnetic_order": "none"}, "notes_on_the_results": {"notes": ["Part of Y 4d lies far down, among the s bands, which pull its lower mark down to −8.3 eV, so that isn't given as a value.", "Within 1.5 eV of the Fermi level the density of states, per eV and atom and averaged over about 0.1 eV, is highest (0.61) at −0.95 eV. Within 1.5 eV of the Fermi level it is lowest (0.13) at +0.40 eV."]}, "run_times": {"this_property": ["Our DFT code, r²SCAN single point with density of states (8 atoms, 256 k-points, 1,792-point k-mesh for the density of states): 12 s on 16 vCPUs (AMD EPYC)."]}}